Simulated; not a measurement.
{"formula": "Rb2FeIF6", "space_group": "I4/mmm", "property": "altermagnetism and spin splitting", "method": {"name": "r²SCAN+U (U = 2.5 eV on Fe)", "program": "dft", "known_error": "Its classing of a given order agreed with a second analysis for all 137 antiferromagnets in our tests, so it is as sure as the calculated order and structure."}, "notes": ["In the calculated order, spins are opposed in half of the Fe–Fe pairs at 6.50 Å and in half at 7.10 Å. The real crystal's pattern can be another.", "The values leave out spin–orbit coupling.", "The remaining notes are on the crystal's structure and ground state.", "In our tests on five chlorides and bromides, the gap in r²SCAN with a U was up to 1.5 eV too narrow. We have tested no fluoride, whose gap may be several eV too narrow.", "r²SCAN+U can choose the wrong magnetic order, or give one to a crystal that really has none."], "values": {"is_altermagnet": false, "largest_spin_moment_within_a_sphere_μB": 4.01}, "structure": {"cell": {"a": 7.097, "c": 8.258}, "sites": [["Rb", "4d", 0, 0.5, 0.25], ["Fe", "2a", 0, 0, 0], ["I", "2b", 0, 0, 0.5], ["F", "4e", 0, 0, 0.2445], ["F", "8h", 0.1887, 0.1887, 0]], "relaxed_in": "r²SCAN+U (U = 2.5 eV on Fe)", "starting_structure": "a calculated one from the Alexandria database"}, "ground_state": {"method": "r²SCAN+U", "program": "dft", "energy_above_hull_meV_per_atom": 173, "magnetic_order": "antiferromagnetic"}, "notes_on_the_results": {"notes": ["It isn't an altermagnet, since a translation takes one spin's atoms to the other's, which makes the two spins' bands the same at every k-point. None of the orders that were searched is one."]}}